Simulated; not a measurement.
{"formula": "Y2BiRuO8", "space_group": "Cmmm", "property": "electric field gradients and quadrupole couplings", "method": {"name": "r²SCAN", "program": "dft", "known_error": "In our tests on 74 crystals, none a known magnet or with a U, 83 quadrupole couplings lay typically 10% from the measured ones, but small ones can be far off, and in four salts with nearly degenerate d orbitals Fe's Mössbauer splittings were mostly 1.6 to 3 times too large."}, "notes": ["The gradients are for atoms at rest. Vzz is the tensor's principal value of largest size. A coupling is the size of eQVzz/h, for the isotope's tabulated quadrupole moment Q (Stone, IAEA, INDC(NDS)-0833, 2021, and for Bi arXiv:2503.19488). A site's number counts its element's sites in the structure's order. The gradients are calculated with harder PAW data than usual, which can change the gradients at elements other than Bi by about a tenth.", "Spin–orbit coupling is left out, which can move the gradients at and beside Bi. In our tests it moved some heavy elements' by next to nothing, and Bi's in Bi₂Se₃ by over half.", "The gradients are those of the magnetic state, whose order, uneven filling of the orbitals or slight distortion can give a site a gradient or an asymmetry that the structure's symmetry forbids. Where it makes a site's atoms differ, the largest is given. An NQR line leaves out the hyperfine field of that order, which would split it.", "The remaining notes are on the crystal's structure and ground state.", "The magnetic orders were compared without spin–orbit coupling, which is strong on Ru, and can change which is lowest.", "r²SCAN can choose the wrong magnetic order, or give one to a crystal that really has none."], "caution": "Some of these results are doubtful; see the notes after them.", "values": {"sites": {"Y": {"Vzz_1e21_V_per_m2": 1.44, "asymmetry": 0.42}, "Bi": {"Vzz_1e21_V_per_m2": 39.5, "asymmetry": 0.29, "Vzz_axis": "along b", "isotope": "209Bi", "quadrupole_coupling_size_MHz": 403, "highest_NQR_line_MHz": 66.7}, "Ru": {"Vzz_1e21_V_per_m2": -15.8, "asymmetry": 0.5, "isotope": "101Ru", "quadrupole_coupling_size_MHz": 176, "highest_NQR_line_MHz": 50.6}, "O1": {"Vzz_1e21_V_per_m2": 8.77, "asymmetry": 0.28, "isotope": "17O", "quadrupole_coupling_size_MHz": 5.43, "highest_NQR_line_MHz": 1.6}, "O2": {"Vzz_1e21_V_per_m2": -6.59, "asymmetry": 0.08, "isotope": "17O", "quadrupole_coupling_size_MHz": 4.08, "highest_NQR_line_MHz": 1.22}, "O3": {"Vzz_1e21_V_per_m2": 9.23, "asymmetry": 0.86, "isotope": "17O", "quadrupole_coupling_size_MHz": 5.71, "highest_NQR_line_MHz": 1.55}}}, "structure": {"cell": {"a": 6.935, "b": 7.102, "c": 6.648}, "sites": [["Y", "4k", 0, 0, 0.2534], ["Bi", "2b", 0.5, 0, 0], ["Ru", "2c", 0.5, 0, 0.5], ["O", "4g", 0.1983, 0, 0], ["O", "4h", 0.2318, 0, 0.5], ["O", "8n", 0, 0.3193, 0.2714]], "relaxed_in": "r²SCAN", "starting_structure": "a calculated one from the Alexandria database"}, "ground_state": {"method": "r²SCAN", "program": "dft", "energy_above_hull_meV_per_atom": 96, "magnetic_order": "antiferromagnetic"}, "notes_on_the_results": {"notes": ["By Löwdin's projections, Bi's p orbital along the axis of Vzz holds 0.51 electrons, and the two across it 0.56 each on average. These counts move charge from anions to cations, so they compare only between sites with like neighbours, and to about 0.03 electron. In our tests an imbalance of under 0.2 electron followed the gradient poorly.", "Where the asymmetry is near 1, Vzz's sign and axis say little.", "The remaining notes are on the crystal's structure and ground state.", "Without a U, the gap in r²SCAN of a compound with moments on an open d shell can be several times too narrow."]}, "run_times": {"this_property": ["r²SCAN single point with electric field gradients (24 atoms, 245 k-points, spin-polarised, 800 eV cutoff): 2.2 min on 16 vCPUs (AMD EPYC).", "r²SCAN single point (24 atoms, 245 k-points, spin-polarised): 35 s on 16 vCPUs (AMD EPYC).", "Together these used 44 vCPU-minutes."]}}